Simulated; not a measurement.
{"formula": "Ca2MgTeO6", "space_group": "P2_1/c", "property": "lattice thermal conductivity", "of": {"temperature_K": 600}, "method": {"name": "the phonons' Boltzmann equation with three-phonon, four-phonon and isotope scattering, and wave-like tunnelling between branches, on forces from r²SCAN", "program": "The DFT code, phono3py 4.13 and FourPhonon 1.3, with our own scripts for the force constants", "known_error": "In our test of r²SCAN near 300 K on 7 crystals with such strongly damped phonons, it was typically a factor of 1.4 from the measured value, and mostly too low."}, "notes": ["The crystal is taken as perfectly ordered, and any mixing of its elements on one kind of site, as in a solid solution, would usually lower the conductivity, and greatly if their masses differ widely.", "The conductivity is a mean over directions, for the perfect lattice as it is at 0 K, whether or not that survives to this temperature.", "The force constants were fitted to the forces in 70 randomly displaced supercells, with Born charges found by perturbation theory with r²SCAN.", "The strongest bonds set the cubic forces' share, which says little of a loosely held atom.", "The carriers' medians are weighted by the heat that each mode carries, and that of the free path needn't be the product of the other two. These medians follow whichever modes still carry the heat, so more scattering can raise them.", "Branches are counted from the lowest at each wavevector.", "The phonons' mesh has 315 wavevectors, and a listed mode's share of the heat is that of all its equivalent wavevectors together. The modes nearest Γ also stand for the longer waves that the mesh misses, so their shares, and those of the lowest frequencies, depend on the mesh.", "Tunnelling between branches is in the conductivity, and is left out of the shares of the heat and of the medians.", "An element's sites are numbered in the order in which the structure lists them.", "Wavevectors q are in the reciprocal axes of the conventional cell.", "The values leave out spin–orbit coupling.", "The remaining notes are on the crystal's structure and ground state.", "The gap in r²SCAN is typically 20 to 30% too narrow, by our tests."], "caution": "Some of these results are doubtful; see the notes after them.", "values": {"conductivity_W_per_m_K": 3.2, "conductivity_by_axis_W_per_m_K": {"a": 3.1, "b": 3.1, "c": 3.3}, "principal_conductivities_W_per_m_K": [3.1, 3.1, 3.5], "isotopically_pure_conductivity_W_per_m_K": 3.2, "conductivity_in_100_nm_grains_W_per_m_K": 2.7, "conductivity_by_axis_within_one_100_nm_grain_W_per_m_K": {"a": 2.6, "b": 2.6, "c": 2.8}, "frequency_below_which_heat_is_carried_in_100_nm_grains_cm-1": {"50%": 89, "90%": 252}, "percent_of_heat_by_the_lowest_three_branches_in_100_nm_grains": 72, "lattice_thermal_diffusivity_mm2_per_s": 0.98, "isochoric_heat_capacity_MJ_per_m3_K": 3.28, "heat_carriers": {"median_free_path_nm": 16, "median_speed_km_per_s": 3.8, "median_lifetime_ps": 3.8, "percent_of_heat_capacity_that_carries_half_the_heat": 0.56}, "frequency_below_which_heat_is_carried_cm-1": {"50%": 81, "90%": 206}, "percent_of_heat_by_frequency_cm-1": {"0 to 50": 21, "50 to 100": 46, "100 to 150": 19, "150 to 200": 3, "200 to 250": 2, "250 to 300": 1, "300 to 350": 2, "350 to 400": 1, "over 400": 5}, "percent_of_heat_by_branch": {"1": 23, "2": 27, "3": 27, "4": 7, "5": 2, "6": 1, "7 to 60": 14}, "modes_that_carry_the_most_heat": [{"branch": 3, "at": "q = (1/9, 0, −1/5)", "equivalent_wavevectors": 2, "frequency_cm-1": 57, "speed_km_per_s": 7.0, "lifetime_ps": 9.6, "percent_of_heat": 3.4}, {"branch": 3, "at": "q = (1/9, 0, 0)", "equivalent_wavevectors": 2, "frequency_cm-1": 61, "speed_km_per_s": 7.1, "lifetime_ps": 8.2, "percent_of_heat": 3.1}, {"branch": 3, "at": "q = (0, 1/7, 1/5)", "equivalent_wavevectors": 4, "frequency_cm-1": 89, "speed_km_per_s": 6.8, "lifetime_ps": 4.8, "percent_of_heat": 3.0}, {"branch": 3, "at": "q = (0, 1/7, 0)", "equivalent_wavevectors": 2, "frequency_cm-1": 59, "speed_km_per_s": 6.6, "lifetime_ps": 7.3, "percent_of_heat": 2.8}, {"branch": 2, "at": "q = (0, 1/7, 0)", "equivalent_wavevectors": 2, "frequency_cm-1": 40, "speed_km_per_s": 4.6, "lifetime_ps": 14, "percent_of_heat": 2.5}, {"branch": 3, "at": "q = (1/9, 1/7, 0)", "equivalent_wavevectors": 4, "frequency_cm-1": 84, "speed_km_per_s": 6.5, "lifetime_ps": 4.2, "percent_of_heat": 2.4}, {"branch": 1, "at": "q = (0, 0, 1/5)", "equivalent_wavevectors": 2, "frequency_cm-1": 36, "speed_km_per_s": 4.1, "lifetime_ps": 18, "percent_of_heat": 2.3}, {"branch": 2, "at": "q = (0, 0, 1/5)", "equivalent_wavevectors": 2, "frequency_cm-1": 41, "speed_km_per_s": 4.6, "lifetime_ps": 14, "percent_of_heat": 2.3}], "heat_capacity_weighted_anharmonic_linewidth_percent_of_frequency": 4.4, "cubic_forces_at_classical_thermal_displacements_percent_of_harmonic": 20, "four_phonon_percent_of_heat_carrying_phonons_scattering": 13, "tunnelling_percent_of_conductivity": 20}, "structure": {"cell": {"a": 5.431, "b": 5.558, "c": 9.436, "beta": 124.98}, "sites": [["Ca", "4e", 0.2371, 0.0487, 0.7487], ["Mg", "2a", 0, 0, 0], ["Te", "2d", 0.5, 0, 0.5], ["O", "4e", 0.171, 0.1962, 0.4562], ["O", "4e", 0.259, 0.7169, 0.4514], ["O", "4e", 0.3485, 0.0285, 0.26]], "relaxed_in": "r²SCAN", "starting_structure": "a calculated one from the Alexandria database"}, "ground_state": {"method": "r²SCAN", "program": "dft", "energy_above_hull_meV_per_atom": 0, "magnetic_order": "none"}, "notes_on_the_results": {"notes": ["The direction of the lowest principal value lies along b.", "The conductivity would be 15% higher without four-phonon scattering, and unchanged in the relaxation-time approximation.", "Our own correction for the longest sound waves, which phono3py's mesh samples poorly, gives 14% of the conductivity.", "The grains' walls are taken to scatter every phonon. The conductivity in grains includes 0.63 W/(m K) of tunnelling, which was calculated again with the walls' scattering added to the modes' widths. The values by axis within one grain include tunnelling.", "Tunnelling isn't calculated again for the mean values without four-phonon scattering and with one isotope of each element, but is held at 0.63 W/(m K).", "By the fitted force constants, the lowest optical mode at Γ is 115 cm⁻¹, with 46% of its kinetic energy on Te, 26% on Ca and 27% on O (14% on O1); and the lowest mode of the waves that double the cell, at q = (0, 0, 1/2), is 83 cm⁻¹, moving the atoms mostly along a, with 42% of its kinetic energy on Te, 29% on O (12% on O1 and 11% on O2) and 24% on Ca. A mode can be low because its atoms are heavy, so these shares needn't show which atom is held most loosely.", "At 600 K its phonons are strongly damped. Heat then also shifts their frequencies, which is left out, and can change the value by a third or more.", "A separate calculation of its harmonic spectrum, by frozen waves, found no imaginary mode at its own wavevectors."]}, "run_times": {"this_property": ["Drawing of randomly displaced supercells: 3 s on 4 vCPUs (AMD EPYC).", "r²SCAN single point, 68 runs: from 6 s (80 atoms, 4 k-points) to 24 s (100 atoms, 2×2×2 k-mesh) on 16 vCPUs (AMD EPYC), summing to 14 min.", "r²SCAN single point, 6 runs (60 atoms, 6 k-points): 18 to 23 s each on 4 vCPUs (AMD EPYC), summing to 2.0 min.", "r²SCAN DFPT permittivity and Born charges with their ground state (20 atoms, 36 k-points, further k-points of its own for the field's response): 15 s on 16 vCPUs (AMD EPYC).", "phono3py and FourPhonon, phonon Boltzmann transport with three-phonon scattering and randomly sampled four-phonon processes, after a fit of force constants to given forces (20 atoms, 315 three-phonon q-points): 6.4 min on 16 vCPUs (AMD EPYC).", "Together these used 5.7 vCPU-hours."]}}